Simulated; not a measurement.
{"material": "amorphous Ti₃₀Cu₂₀Ni₂₀Nb₁₅Zr₁₅", "nominal_atomic_percent": {"Cu": 20.0, "Nb": 15.0, "Ni": 20.0, "Ti": 30.0, "Zr": 15.0}, "how_its_cells_were_made": "The learned potential PET-MAD-S 1.6 cooled 6 melts of about 100 atoms (starting temperature 1800 to 2300 K) at 14 to 18 K/ps, with its pressure corrected to DFT's, to 45% of their starting temperature, and then to 300 K in a few ps. VASP, in r²SCAN at one k-point, without spin, then relaxed each glass's atoms and volume at 0 K. So fast a quench leaves more disorder than a real glass has, and the composition may really crystallise or unmix.", "cell": "Number 5 of 6. One cell's values scatter about the glass's.", "atoms_in_the_cell": {"Cu": 19, "Nb": 15, "Ni": 20, "Ti": 30, "Zr": 15}, "structure": {"method": "A learned potential's quench, relaxed in r²SCAN by VASP.", "cubic_cell_side_angstrom": 11.605, "positions_angstrom": {"Cu": [[1.05, 2.69, 0.32], [9.76, 4.45, 9.44], [7.66, 6.69, 7.43], [3.37, 4.84, 10.16], [5.38, 7.12, 6.9], [5.71, 3.86, 10.51], [3.49, 11.41, 7.95], [8.21, 6.37, 9.77], [10.19, 9.23, 7.48], [10.62, 2.14, 10.15], [0.41, 7.16, 4.95], [8.52, 2.66, 1.45], [1.06, 10.52, 8.22], [11.36, 8.61, 9.52], [3.14, 7.05, 11.44], [8.02, 2.77, 10.54], [3.22, 1.03, 4.8], [10.36, 3.88, 0.16], [0.96, 10.53, 10.86]], "Nb": [[2.31, 2.21, 2.63], [7.25, 10.71, 10.56], [2.73, 0.35, 0.72], [6.49, 5.31, 5.46], [2.46, 10.0, 5.44], [3.14, 10.66, 3.06], [7.28, 4.27, 8.4], [10.31, 10.37, 3.04], [4.99, 1.3, 2.72], [1.18, 6.29, 9.5], [10.23, 2.05, 5.54], [8.17, 11.31, 7.47], [4.87, 4.24, 7.75], [1.52, 1.15, 6.71], [1.69, 3.31, 5.13]], "Ni": [[7.21, 1.77, 3.78], [10.05, 8.72, 4.97], [3.92, 2.27, 9.63], [3.01, 9.39, 0.56], [4.02, 2.01, 6.93], [0.86, 10.06, 1.72], [0.69, 9.32, 4.01], [4.89, 7.89, 1.7], [9.69, 1.37, 3.22], [3.19, 6.52, 8.14], [9.29, 5.16, 1.99], [1.04, 5.64, 6.82], [10.95, 0.85, 7.88], [0.63, 4.02, 9.98], [8.89, 0.75, 11.19], [4.94, 6.07, 3.47], [6.36, 10.75, 3.73], [9.0, 4.36, 6.55], [5.01, 8.77, 10.87], [1.23, 5.34, 3.5]], "Ti": [[4.69, 3.24, 4.87], [8.43, 3.89, 3.97], [7.75, 4.93, 0.13], [4.31, 11.21, 10.28], [8.49, 8.76, 9.23], [11.09, 10.85, 5.97], [6.06, 1.46, 0.15], [8.86, 6.62, 4.84], [5.92, 9.68, 8.48], [0.69, 0.58, 3.91], [1.1, 8.13, 7.16], [2.38, 3.88, 7.91], [6.12, 3.69, 2.15], [5.09, 5.74, 0.7], [7.09, 2.39, 6.14], [3.45, 4.6, 2.74], [11.45, 3.42, 7.68], [3.75, 3.07, 0.42], [8.45, 11.44, 4.78], [10.33, 6.52, 11.1], [10.99, 4.84, 5.18], [2.64, 8.91, 9.73], [7.97, 8.98, 2.98], [0.76, 8.15, 0.23], [8.98, 2.14, 8.22], [3.77, 8.92, 7.3], [8.02, 0.14, 1.86], [7.19, 6.35, 2.57], [7.17, 7.85, 0.15], [10.3, 11.05, 9.61]], "Zr": [[11.08, 0.71, 0.94], [5.08, 8.54, 4.42], [2.42, 7.67, 2.79], [5.49, 10.33, 1.34], [11.17, 3.44, 2.72], [3.23, 6.08, 5.56], [6.08, 1.34, 8.72], [10.67, 7.2, 2.52], [1.25, 5.35, 0.79], [10.28, 6.51, 7.65], [7.68, 8.96, 6.15], [1.56, 1.4, 9.62], [5.37, 11.44, 5.94], [9.64, 9.5, 0.37], [5.44, 6.71, 9.47]]}}, "density": {"method": "The volume that VASP's r²SCAN gave after the learned potential's quench.", "known_error": "Against 31 measured amorphous metals it was 3% high on average, and its root-mean-square error in a change was 9%.", "g_per_cm3": 6.99}, "resistivity": {"method": "Calculated by the Kubo–Greenwood formula, in r²SCAN without spin, by our plane-wave PAW DFT code, at 500 eV on a shifted 3×3×3 mesh. The formula's delta function is broadened to a half-width of 0.1 eV at 1/e of its height. The conductivity is averaged over the axes. The structure is VASP's relaxed one, with no thermal motion, so the temperature enters only by the Fermi function. Spin–orbit coupling, localisation beyond the cell, and a real sample's impurities, voids and surfaces are left out.", "known_error": "It narrowly missed our bar on 93 measured amorphous metals with under 40% of Mn, Fe and Co. It was about 10% low on average, and the root-mean-square error of the logarithm was 26% (32% among films), against 53% for one constant. By a split made afterwards, the 71 that are based on transition metals give 21% against 28%, with 83% of clearly different pairs in the right order, where our bar is 85%. All ten that measure over 300 µΩ cm came out at 0.4 to 0.7 of that. Only one of the 93 held nitrogen, and none was a boride or phosphide of an early transition metal.", "cautions": ["Some of these results are doubtful; see the notes after them."], "at_300_k_microohm_cm": 158.0, "at_other_broadenings_microohm_cm": {"0.05 eV": 154.0, "0.2 eV": 161.0, "0.4 eV": 156.0}, "notes_on_the_results": {"cautions": ["In this cell, the program found no broadening at which the conductivity is level at 300 K.", "Among the checked alloys that were calculated at 100 to 200 µΩ cm, one constant did as well as this method (22%), so a small difference from another such alloy may not be real."]}}, "density_of_states": {"method": "Our sums over the same levels, in r²SCAN without spin, by our plane-wave PAW DFT code, each broadened by exp(−x²/s²) with s = 0.15 eV, and counting both spins.", "known_error": "It wasn't checked against measurements. A measured Sommerfeld coefficient is larger than the bare one, by the electrons' coupling to vibrations and spins.", "at_the_fermi_level_per_ev_and_atom": 0.97}, "run_times": ["r²SCAN ground state and Kubo–Greenwood sums in our DFT code (99 atoms): 382 s on 16 vCPUs (AMD EPYC)."]}